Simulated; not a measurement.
{"formula": "Nb2Fe5GeB2", "space_group": "P4/mbm", "property": "relaxed structure and formation energy", "method": {"name": "r²SCAN", "program": "dft", "known_error": "On magnetic metals in our tests, it missed measured formation enthalpies by 0.08 eV per atom and volumes by 2% on average. Its competing phases and elements may have used any of our builds. Put on one zero, their energies agreed within 0.13 meV per atom in nine of ten, but about one magnetic run in fifty ended in another state."}, "notes": ["A learned potential took the relaxation's first steps, and DFT finished it. No distortion of lower symmetry was looked for, except any that an order of spins or orbitals brings, so the crystal may be unstable against one.", "The hull is built from a list of measured and predicted phases of these elements, in the same method. Most of those were relaxed by a learned potential and then loosely by DFT, which in a few left the potential's cell as it was.", "In our tests the cohesive energies of 22 transition metals missed by 0.4 eV per atom on average, and a compound carries its elements' errors in proportion.", "The states at the Fermi level are averaged over about 0.1 eV.", "A label such as Fe1 counts that element's sites, in the structure's order.", "Our list of phases has no other structure of this formula, so none was compared.", "r²SCAN puts the magnetic metals Cr, Fe and Co too low in energy beside many of their compounds, so one that has been made can seem unstable, most of all where that element is among its competing phases. In our tests, the formation energies of CoSb, Co₂P, Zr₂Co, HfCo₂, FeGe, FeSi and Cr₃Si lay about 0.1 to 0.2 eV per atom above measured ones, but those of Pt's alloys with Cr or Fe (CrPt₃, FePt, FePt₃ and Fe₃Pt) lay about as far below.", "r²SCAN can give a metal moments that are too large, or that the real one lacks, and can choose the wrong order."], "caution": "Some of these results are doubtful; see the notes after them.", "structure": {"cell": {"a": 8.597, "c": 2.991}, "sites": [["Nb", "4g", 0.1762, 0.6762, 0], ["Fe", "2c", 0, 0.5, 0.5], ["Fe", "8j", 0.0666, 0.2181, 0.5], ["Ge", "2a", 0, 0, 0], ["B", "4g", 0.38, 0.88, 0]], "relaxed_in": "r²SCAN", "before_relaxation": {"source": "a calculated one from the Alexandria database", "space_group": "P4/mbm", "cell": {"a": 8.703, "c": 2.909}, "sites": [["Nb", "4g", 0.1759, 0.6759, 0], ["Fe", "2c", 0, 0.5, 0.5], ["Fe", "8j", 0.0678, 0.218, 0.5], ["Ge", "2a", 0, 0, 0], ["B", "4g", 0.3788, 0.8788, 0]]}}, "values": {"formation_energy_eV_per_atom": -0.222, "energy_above_hull_meV_per_atom": 155, "cohesive_energy_eV_per_atom": 5.47, "band_gap_eV": 0.0, "states_at_fermi_level_per_eV_per_atom": 0.42, "unenhanced_sommerfeld_coefficient_mJ_per_K2_per_mol_of_atoms": 0.98, "density_g_per_cm3": 8.4, "volume_Å3_per_atom": 11.05, "magnetic_order": "ferrimagnetic", "kind_of_order_is_decided_in_this_method": false, "net_moment_μB_per_formula_unit": 0.61, "dimensions_of_bonding": 3, "is_polar": false, "nearest_neighbours_Å": {"Fe–B": 2.09, "Fe–Ge": 2.47, "Nb–B": 2.48}, "neighbours": {"Nb": "3 B (1 at 2.48 and 2 at 2.59 Å), 10 Fe (2 at 2.61, 4 at 2.69 and 4 at 2.72 Å) and 2 Nb at 2.99 Å", "Fe1": "4 B at 2.09 Å, 4 Fe at 2.49 Å and 4 Nb at 2.61 Å", "Fe2": "2 B at 2.09 Å (91° apart), 2 Ge at 2.47 Å, 4 Fe (1 at 2.49, 1 at 2.62 and 2 at 2.77 Å) and 4 Nb (2 at 2.69 and 2 at 2.72 Å)", "Ge": "8 Fe at 2.47 Å [cube]", "B": "6 Fe at 2.09 Å and 3 Nb (1 at 2.48 and 2 at 2.59 Å)"}, "shortest_distances_of_other_pairs_Å": {"Ge–Ge": 2.99, "Nb–Ge": 3.17}, "lowest_mixture_of_other_formulas": [{"formula": "NbB", "space_group": "Cmcm", "share_of_atoms": 0.4, "formation_energy_eV_per_atom": -0.851, "structure_is_from": "the Materials Project"}, {"formula": "Fe9Ge", "space_group": "C2/m", "share_of_atoms": 0.333, "formation_energy_eV_per_atom": -0.05, "structure_is_by_analogy": true}, {"formula": "Fe3Ge", "space_group": "Pm-3m", "share_of_atoms": 0.267, "formation_energy_eV_per_atom": -0.075, "structure_is_from": "the Materials Project"}], "energy_above_that_mixture_meV_per_atom": 155}, "notes_on_the_results": {"notes": ["The formation energy is relative to bcc Nb, ferromagnetic bcc Fe, diamond Ge and α-rhombohedral B.", "The magnetic order is undecided, since the lowest states are too close to rank with confidence.", "In its magnetic order, a distortion strains the crystal by up to 0.3%, which is averaged out in the structure that is given."]}, "run_times": {"relaxation_and_ground_state": ["The learned potential PET-OMat, first guess at the structure, which DFT may not use (20 atoms): 13 s on 4 vCPUs (AMD EPYC).", "r²SCAN single point, 10 runs (20 atoms): from 22 s (144 k-points, light settings) to 65 s (40 k-points, spin-polarised) on 4 vCPUs (Intel Xeon), summing to 7.7 min.", "r²SCAN single point, 80 runs (spin-polarised): from 10 s to 1.9 min (both of those: 20 atoms, 144 k-points, light settings) on 16 vCPUs, summing to 54 min.", "r²SCAN relaxation, 6 runs (20 atoms, spin-polarised): from 28 s (162 k-points, 7 steps) to 36 s (144 k-points, 11 steps) on 16 vCPUs, summing to 3.0 min.", "r²SCAN single point, 9 runs (spin-polarised, light settings): from 55 s (40 atoms, 72 k-points) to 6.8 min (20 atoms, 144 k-points) on 16 vCPUs, summing to 38 min.", "r²SCAN single point with band energies (20 atoms, 384 k-points, bands at 195 k-points, spin-polarised): 1.7 min on 16 vCPUs (Intel Xeon).", "Together these used 26 vCPU-hours."]}}